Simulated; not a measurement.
{"formula": "K2H2Se", "space_group": "C2/c", "property": "Bader charges", "method": {"name": "r²SCAN, with Bader's analysis of the density", "program": "our DFT code", "known_error": "In our tests on over 100 crystals, our DFT code's and VASP's mean charges of an element differed by 0.01 e in the median, and by about 0.3 e at most, in perchlorates, where our DFT code's match a calculation with all the electrons."}, "notes": ["A Bader charge is not an oxidation state: in a salt it's usually smaller, and in an alloy it also counts how the atoms share the space.", "Our own script averages the atoms' charges, and gives any maximum of the density on a bond between two like atoms of a non-metal or metalloid to those atoms.", "The remaining notes are on the crystal's structure and ground state.", "The gap in r²SCAN is typically 20 to 30% too narrow, by our tests."], "structure": {"cell": {"a": 9.573, "b": 5.412, "c": 9.428, "beta": 110.88}, "sites": [["K", "8f", 0.1267, 0.2337, 0.127], ["H", "8f", 0.2216, 0.2986, 0.4805], ["Se", "4e", 0, 0.7276, 0.25]], "relaxed_in": "r²SCAN", "starting_structure": "a calculated one from the Alexandria database"}, "values": {"mean_charges_e": {"K": 0.79, "H": -0.03, "Se": -1.52}, "mean_basin_volumes_Å3": {"K": 22.9, "H": 9.4, "Se": 49.5}}, "ground_state": {"method": "r²SCAN", "program": "our DFT code", "energy_above_hull_meV_per_atom": 0, "magnetic_order": "none"}, "run_times": {"this_property": ["Our DFT code, r²SCAN single point with Bader charges (10 atoms, 192 k-points): 8 s on 4 vCPUs (AMD EPYC)."]}}